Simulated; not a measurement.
{"formula": "Ni2Ga", "space_group": "C2/m", "property": "Bader charges", "method": {"name": "r²SCAN, with Bader's analysis of the density", "program": "our DFT code", "known_error": "In our tests on over 100 crystals, our DFT code's and VASP's mean charges of an element differed by 0.01 e in the median, and by about 0.3 e at most, in perchlorates, where our DFT code's match a calculation with all the electrons."}, "notes": ["Sites are numbered by element in the order of the structure's list, and are given only where an element's atoms differ by 0.05 e or more.", "A Bader charge is not an oxidation state: in a salt it's usually smaller, and in an alloy it also counts how the atoms share the space.", "Our own script averages the atoms' charges, and gives any maximum of the density on a bond between two like atoms of a non-metal or metalloid to those atoms.", "Electrons between the atoms, as in an electride, count as an atom's unless the density has a maximum there."], "values": {"mean_charges_e": {"Ni": -0.19, "Ga": 0.39}, "charges_of_unlike_sites_e": {"Ni1": -0.14, "Ni2": -0.2, "Ni3": -0.22}, "mean_basin_volumes_Å3": {"Ni": 11.3, "Ga": 11.4}}, "structure": {"cell": {"a": 7.62, "b": 3.666, "c": 5.003, "beta": 102.85}, "sites": [["Ni", "2a", 0, 0, 0], ["Ni", "2c", 0, 0, 0.5], ["Ni", "4i", 0.3283, 0, 0.1791], ["Ga", "4i", 0.3444, 0, 0.6942]], "relaxed_in": "r²SCAN", "starting_structure": "a calculated one from the Alexandria database"}, "ground_state": {"method": "r²SCAN", "program": "our DFT code", "energy_above_hull_meV_per_atom": 7, "magnetic_order": "none"}, "notes_on_the_results": {"notes": ["The remaining notes are on the crystal's structure and ground state.", "Another structure of this formula, one built by analogy with a form of Pt₂Ga, in space group Pmma, lies 7 meV per atom below the crystal."]}, "run_times": {"this_property": ["Our DFT code, r²SCAN single point with Bader charges (6 atoms, 1,470 k-points): 91 s on 4 vCPUs (Intel Xeon)."]}}